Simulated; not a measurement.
{"formula": "Mg48Si34O85(OH)62", "space_group": "Pm", "property": "a calculation that gave no result", "of": "relaxed structure and ground state", "method": {"name": "vdW-DF2", "program": "VASP 6.6.1", "in_general": "The crystal is relaxed with density functional theory in VASP, a plane-wave PAW code, using vdW-DF2, a nonlocal van der Waals functional, with spin. DFT starts from a learned potential's guess (PET-MAD or PET-OMat) where that lies near the starting structure, and from the starting structure too where the guess goes far. A few collinear magnetic orders are tried wherever a moment survives, and the relaxation keeps the starting symmetry unless such an order lowers it. All this is at 0 K, for perfectly ordered crystals, without zero-point energy, spin–orbit coupling or a Hubbard U. VASP gives the energies, forces and stresses, and our own optimiser moves the atoms and the cell, with the stress corrected for the finite cutoff."}, "notes": ["Its times may leave out other runs that it had begun."], "structure": {"relaxed_in": null, "starting_structure": "a measured one from the Crystallography Open Database", "before_relaxation": {"space_group": "Pm", "cell": {"a": 7.263, "b": 9.251, "c": 43.505, "beta": 91.32}, "sites": [["Mg", "1a", 0, 0, 0], ["Mg", "1a", 0.0065, 0, 0.2498], ["Mg", "1a", 0.0219, 0, 0.1245], ["Mg", "1a", 0.8448, 0, 0.6256], ["Mg", "1a", 0.8573, 0, 0.5014], ["Mg", "1a", 0.8692, 0, 0.7502], ["Mg", "1a", 0.9219, 0, 0.3759], ["Mg", "1a", 0.9344, 0, 0.8756], ["Mg", "1b", 0.0139, 0.5, 0.0623], ["Mg", "1b", 0.0186, 0.5, 0.1872], ["Mg", "1b", 0.8453, 0.5, 0.5637], ["Mg", "1b", 0.8519, 0.5, 0.6878], ["Mg", "1b", 0.8815, 0.5, 0.4389], ["Mg", "1b", 0.8974, 0.5, 0.813], ["Mg", "1b", 0.9692, 0.5, 0.3127], ["Mg", "1b", 0.9721, 0.5, 0.9379], ["Mg", "2c", 0.0014, 0.3338, 0.2498], ["Mg", "2c", 0.0011, 0.3336, 0.9999], ["Mg", "2c", 0.014, 0.1661, 0.0622], ["Mg", "2c", 0.0161, 0.1661, 0.1872], ["Mg", "2c", 0.0194, 0.3332, 0.1244], ["Mg", "2c", 0.8447, 0.3335, 0.6253], ["Mg", "2c", 0.8459, 0.1667, 0.5635], ["Mg", "2c", 0.8517, 0.1667, 0.6877], ["Mg", "2c", 0.8559, 0.3336, 0.5012], ["Mg", "2c", 0.8681, 0.3334, 0.75], ["Mg", "2c", 0.8794, 0.1657, 0.4388], ["Mg", "2c", 0.8963, 0.166, 0.8128], ["Mg", "2c", 0.921, 0.3336, 0.376], ["Mg", "2c", 0.9345, 0.3334, 0.8757], ["Mg", "2c", 0.9686, 0.1669, 0.3129], ["Mg", "2c", 0.9715, 0.1661, 0.9382], ["H", "1a", 0.1405, 0, 0.5445], ["H", "1a", 0.1405, 0, 0.6676], ["H", "1a", 0.1755, 0, 0.4204], ["H", "1a", 0.1815, 0, 0.7905], ["H", "1a", 0.2265, 0, 0.9153], ["H", "1a", 0.2555, 0, 0.2949], ["H", "1a", 0.2765, 0, 0.0413], ["H", "1a", 0.2845, 0, 0.1673], ["H", "1a", 0.5725, 0, 0.5842], ["H", "1a", 0.5845, 0, 0.7096], ["H", "1a", 0.5985, 0, 0.4579], ["H", "1a", 0.6355, 0, 0.8355], ["H", "1a", 0.6605, 0, 0.3304], ["H", "1a", 0.6875, 0, 0.9601], ["H", "1a", 0.7175, 0, 0.206], ["H", "1a", 0.7265, 0, 0.0832], ["H", "1b", 0.1325, 0.5, 0.6066], ["H", "1b", 0.1525, 0.5, 0.4822], ["H", "1b", 0.1535, 0.5, 0.729], ["H", "1b", 0.2105, 0.5, 0.8528], ["H", "1b", 0.2135, 0.5, 0.3575], ["H", "1b", 0.2605, 0.5, 0.9781], ["H", "1b", 0.2765, 0.5, 0.2302], ["H", "1b", 0.2845, 0.5, 0.1045], ["H", "1b", 0.5745, 0.5, 0.6464], ["H", "1b", 0.5785, 0.5, 0.521], ["H", "1b", 0.6095, 0.5, 0.7728], ["H", "1b", 0.6285, 0.5, 0.3937], ["H", "1b", 0.6535, 0.5, 0.8976], ["H", "1b", 0.6925, 0.5, 0.2674], ["H", "1b", 0.7105, 0.5, 0.0217], ["H", "1b", 0.7255, 0.5, 0.145], ["H", "2c", 0.2295, 0.3324, 0.9156], ["H", "2c", 0.2495, 0.3331, 0.295], ["H", "2c", 0.2625, 0.1679, 0.9787], ["H", "2c", 0.2785, 0.333, 0.0418], ["H", "2c", 0.2795, 0.1669, 0.2303], ["H", "2c", 0.2815, 0.333, 0.1671], ["H", "2c", 0.2845, 0.1688, 0.1042], ["H", "2c", 0.5745, 0.1671, 0.5208], ["H", "2c", 0.5755, 0.3332, 0.5842], ["H", "2c", 0.5765, 0.1661, 0.6468], ["H", "2c", 0.5835, 0.3339, 0.7097], ["H", "2c", 0.5995, 0.332, 0.4584], ["H", "2c", 0.6035, 0.1664, 0.7729], ["H", "2c", 0.6245, 0.167, 0.3941], ["H", "2c", 0.6355, 0.3321, 0.8356], ["Si", "2c", 0.2237, 0.1664, 0.6068], ["Si", "2c", 0.2259, 0.3341, 0.5465], ["Si", "2c", 0.2276, 0.334, 0.6672], ["Si", "2c", 0.2363, 0.1654, 0.487], ["Si", "2c", 0.2411, 0.1661, 0.7277], ["Si", "2c", 0.2642, 0.3342, 0.4275], ["Si", "2c", 0.2656, 0.3336, 0.7876], ["Si", "2c", 0.3015, 0.1654, 0.8468], ["Si", "2c", 0.3011, 0.1663, 0.3674], ["Si", "2c", 0.5653, 0.1646, 0.9033], ["Si", "2c", 0.5739, 0.3353, 0.3224], ["Si", "2c", 0.605, 0.3339, 0.9627], ["Si", "2c", 0.6117, 0.1656, 0.2631], ["Si", "2c", 0.624, 0.1663, 0.0222], ["Si", "2c", 0.6313, 0.3332, 0.2032], ["Si", "2c", 0.6352, 0.3326, 0.0825], ["Si", "2c", 0.6374, 0.1655, 0.1428], ["O", "1a", 0.0028, 0, 0.5445], ["O", "1a", 0.0045, 0, 0.6676], ["O", "1a", 0.0376, 0, 0.4204], ["O", "1a", 0.0417, 0, 0.7905], ["O", "1a", 0.0889, 0, 0.9153], ["O", "1a", 0.116, 0, 0.2949], ["O", "1a", 0.1405, 0, 0.0413], ["O", "1a", 0.1491, 0, 0.1673], ["O", "1a", 0.3033, 0, 0.6045], ["O", "1a", 0.3166, 0, 0.4851], ["O", "1a", 0.3227, 0, 0.7249], ["O", "1a", 0.3697, 0, 0.8394], ["O", "1a", 0.3748, 0, 0.3688], ["O", "1a", 0.4905, 0, 0.9124], ["O", "1a", 0.5205, 0, 0.2613], ["O", "1a", 0.5505, 0, 0.1436], ["O", "1a", 0.5535, 0, 0.0225], ["O", "1a", 0.7071, 0, 0.5842], ["O", "1a", 0.7215, 0, 0.7096], ["O", "1a", 0.7366, 0, 0.4579], ["O", "1a", 0.7726, 0, 0.8355], ["O", "1a", 0.7987, 0, 0.3304], ["O", "1a", 0.8263, 0, 0.9601], ["O", "1a", 0.856, 0, 0.206], ["O", "1a", 0.8641, 0, 0.0832], ["O", "1b", 0.0136, 0.5, 0.4822], ["O", "1b", 0.0164, 0.5, 0.729], ["O", "1b", 0.0731, 0.5, 0.8528], ["O", "1b", 0.0749, 0.5, 0.3575], ["O", "1b", 0.1242, 0.5, 0.9781], ["O", "1b", 0.1383, 0.5, 0.2302], ["O", "1b", 0.1491, 0.5, 0.1045], ["O", "1b", 0.3058, 0.5, 0.5451], ["O", "1b", 0.3102, 0.5, 0.6655], ["O", "1b", 0.3417, 0.5, 0.7827], ["O", "1b", 0.3438, 0.5, 0.4268], ["O", "1b", 0.4635, 0.5, 0.3174], ["O", "1b", 0.5265, 0.5, 0.9648], ["O", "1b", 0.5485, 0.5, 0.2056], ["O", "1b", 0.5545, 0.5, 0.0827], ["O", "1b", 0.711, 0.5, 0.6464], ["O", "1b", 0.716, 0.5, 0.521], ["O", "1b", 0.7479, 0.5, 0.7728], ["O", "1b", 0.7666, 0.5, 0.3937], ["O", "1b", 0.7926, 0.5, 0.8976], ["O", "1b", 0.8311, 0.5, 0.2674], ["O", "1b", 0.8494, 0.5, 0.0217], ["O", "1b", 0.863, 0.5, 0.145], ["O", "1b", 0.9961, 0.5, 0.6066], ["O", "2c", 0.003, 0.166, 0.6064], ["O", "2c", 0.0105, 0.3344, 0.5449], ["O", "2c", 0.014, 0.3332, 0.6681], ["O", "2c", 0.0183, 0.1665, 0.4834], ["O", "2c", 0.0206, 0.1664, 0.7293], ["O", "2c", 0.0428, 0.3328, 0.4215], ["O", "2c", 0.0468, 0.3329, 0.791], ["O", "2c", 0.0773, 0.1677, 0.3579], ["O", "2c", 0.0812, 0.168, 0.8536], ["O", "2c", 0.0902, 0.3324, 0.9156], ["O", "2c", 0.1121, 0.3331, 0.295], ["O", "2c", 0.1232, 0.1679, 0.9787], ["O", "2c", 0.1378, 0.1669, 0.2303], ["O", "2c", 0.1419, 0.333, 0.0418], ["O", "2c", 0.1466, 0.333, 0.1671], ["O", "2c", 0.1499, 0.1688, 0.1042], ["O", "2c", 0.307, 0.2624, 0.5773], ["O", "2c", 0.3106, 0.2381, 0.638], ["O", "2c", 0.3122, 0.2409, 0.5179], ["O", "2c", 0.3208, 0.2614, 0.6985], ["O", "2c", 0.3246, 0.2598, 0.4596], ["O", "2c", 0.3348, 0.233, 0.7588], ["O", "2c", 0.3638, 0.2664, 0.8179], ["O", "2c", 0.3855, 0.2453, 0.4027], ["O", "2c", 0.4425, 0.2237, 0.8748], ["O", "2c", 0.4725, 0.2343, 0.3458], ["O", "2c", 0.5034, 0.2647, 0.9323], ["O", "2c", 0.5158, 0.262, 0.2889], ["O", "2c", 0.5359, 0.247, 0.9923], ["O", "2c", 0.5441, 0.2375, 0.2306], ["O", "2c", 0.5508, 0.2533, 0.0511], ["O", "2c", 0.5533, 0.2586, 0.1709], ["O", "2c", 0.5568, 0.244, 0.1112], ["O", "2c", 0.7079, 0.3332, 0.5842], ["O", "2c", 0.7115, 0.1661, 0.6468], ["O", "2c", 0.7136, 0.1671, 0.5208], ["O", "2c", 0.7211, 0.3339, 0.7097], ["O", "2c", 0.7383, 0.332, 0.4584], ["O", "2c", 0.7434, 0.1664, 0.7729], ["O", "2c", 0.7616, 0.167, 0.3941], ["O", "2c", 0.7718, 0.3321, 0.8356], ["O", "2c", 0.7912, 0.1664, 0.8978], ["O", "2c", 0.7923, 0.3322, 0.3305], ["O", "2c", 0.825, 0.3338, 0.9604], ["O", "2c", 0.8309, 0.1652, 0.2679], ["O", "2c", 0.8511, 0.167, 0.0217], ["O", "2c", 0.8588, 0.333, 0.206], ["O", "2c", 0.8642, 0.1667, 0.1446], ["O", "2c", 0.8661, 0.3326, 0.0832]]}}, "notes_on_the_results": {"notes": ["It was stopped before it finished."]}, "run_times": {"this_calculation": ["The learned potential PET-MAD, first guess at the structure, which DFT may not use (291 atoms): 5.5 min on 4 vCPUs (AMD EPYC).", "VASP, vdW-DF2 single point (291 atoms, 4 k-points, spin-polarised, light settings): 3.9 h on 32 vCPUs (AMD EPYC).", "The learned potential PET-OMat, finite-difference Hessian to precondition DFT's relaxation (291 atoms): 9.3 min on 4 vCPUs (Intel Xeon).", "VASP, vdW-DF2 relaxation, unfinished (291 atoms, 4 k-points): 10 h on 32 vCPUs (Intel Xeon).", "VASP, vdW-DF2 single point, unfinished (291 atoms, 6 k-points, spin-polarised, light settings): 10 h on 32 vCPUs (AMD EPYC).", "Together these used 766 vCPU-hours."]}}